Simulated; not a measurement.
{"formula": "Y3Au2Zn2Si4", "space_group": "Immm", "property": "plasma frequency and Fermi velocity", "method": {"name": "r²SCAN", "program": "The DFT code and BoltzTraP2 26.3.1", "known_error": "In our tests on 28 metals, its plasma frequencies missed the measured ones by 13% in the median and were mostly too high, most of all in the magnets Fe and FeSn, at 1.7 and 2.6 times the measured."}, "notes": ["BoltzTraP2 interpolated the bands from 507 irreducible k-points. The sums over the Fermi surface are at 300 K, without spin–orbit coupling. The plasma frequency is Drude's, unscreened. All electrons are taken to have one mean free path λ, which isn't calculated. Correlations that make electrons heavier are left out."], "structure": {"cell": {"a": 4.136, "b": 4.142, "c": 24.41}, "sites": [["Y", "2a", 0, 0, 0], ["Y", "4j", 0.5, 0, 0.3557], ["Au", "4i", 0, 0, 0.2516], ["Zn", "4j", 0.5, 0, 0.0939], ["Si", "4i", 0, 0, 0.4523], ["Si", "4j", 0.5, 0, 0.1889]], "relaxed_in": "r²SCAN", "starting_structure": "a calculated one from the Open Quantum Materials Database"}, "values": {"plasma_frequency_eV": 4.01, "rms_fermi_velocity_1e5_m_per_s": 6.19, "resistivity_times_mean_free_path_1e-16_ohm_m2": 20.0, "lowest_plasma_frequency_eV": 3.76, "highest_plasma_frequency_eV": 4.28, "resistivity_times_mean_free_path_along_best_axis_1e-16_ohm_m2": 17.8, "resistivity_times_mean_free_path_along_worst_axis_1e-16_ohm_m2": 23.4}, "ground_state": {"method": "r²SCAN", "program": "dft", "energy_above_hull_meV_per_atom": 70, "magnetic_order": "none"}, "notes_on_the_results": {"notes": ["The plasma frequency is 4.28 eV along a, 3.97 along b and 3.76 along c, with a root mean square of 4.01. On their own k-mesh, these sums have 0.31 states per eV and atom at the Fermi level.", "The resistivity times λ is 17.8 × 10⁻¹⁶ Ω m² along a, 19.6 along b and 23.4 along c, with a harmonic mean of 20.0."]}, "run_times": {"this_property": ["r²SCAN single point with band energies, 5 runs (11 atoms, 200 k-points): from 6 s (bands at 186 k-points) to 28 s (bands at 320 k-points) on 16 vCPUs, summing to 83 s.", "BoltzTraP2, band interpolation and Boltzmann transport, 3 runs (11 atoms, 4 bands): from 3 s (86 irreducible k-points) to 4 s (507 irreducible k-points) on 4 vCPUs (AMD EPYC), summing to 11 s.", "Together these used 23 vCPU-minutes."]}}